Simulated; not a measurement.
{"formula": "CaTiSiO5", "space_group": "C2/c", "property": "the elastic constants, and the bulk, shear and Young's moduli", "method": {"name": "small strains, starting from the crystal as relaxed in PBE+D3", "program": "our DFT code", "run_in": "PBE+D3", "as_run": ["Our DFT code strained the relaxed crystal, in PBE+D3."], "by_quantity": ["bulk modulus: PBE+D3, Hill's mean"], "in_general": "The cell is strained slightly along each independent direction, its atoms are relaxed, and the elastic constants are read from the stresses, in the ground state's own method and magnetic order. The moduli are Hill's means for a dense polycrystal at 0 K. They say how a perfect crystal gives at first, and nothing of when it yields or breaks. Our DFT code, VASP or ABINIT gives the forces and stresses, and our own scripts fit the constants to them. Outside our DFT code they also relax the atoms, and they correct VASP's stress for its cutoff."}, "notes": ["Our DFT code strained the relaxed crystal, in PBE+D3."], "values": {"bulk_modulus_in_GPa": 128, "shear_modulus_in_GPa": 70, "Young's_modulus_in_GPa": 177}, "structure": {"cell": {"a": 6.573, "b": 8.717, "c": 7.046, "beta": 113.72}, "sites": [["Ca", "4e", 0, 0.33, 0.25], ["Ti", "4a", 0, 0, 0], ["Si", "4e", 0, 0.6809, 0.25], ["O", "4e", 0, 0.0708, 0.25], ["O", "8f", 0.1031, 0.2125, 0.6169], ["O", "8f", 0.1848, 0.4358, 0.9124]], "relaxed_in": "PBE+D3", "starting_structure": "a calculated one from the Materials Project"}, "notes_on_the_results": {"notes": ["Elastic constants in GPa (atoms relaxed under strains of about 1%, x along a and y in the plane of a and b): C₁₁ = 197, C₁₂ = 76.1, C₁₃ = 61.2, C₂₂ = 307, C₂₃ = 85.1, C₃₃ = 240, C₄₄ = 50.0, C₅₅ = 99.6, C₆₆ = 65.1, C₁₅ = 44.5, C₂₅ = 7.3, C₃₅ = −17.1, C₄₆ = 25.3.", "A polycrystal, by Hill's mean: bulk modulus 128 GPa, shear modulus 69.5 GPa, Young's modulus 177 GPa, Poisson's ratio 0.27."]}, "run_times": {"this_calculation": ["Our DFT code, PBE+D3 relaxation in a fixed cell for the elastic constants, 9 runs (16 atoms, 96 k-points): from 4 s (1 step) to 23 s (5 steps) on 16 vCPUs, summing to 87 s."]}}